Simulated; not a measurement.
{"formula": "FrAs4O6Cl", "space_group": "P6/mmm", "property": "electric field gradients and quadrupole couplings", "method": {"name": "r²SCAN+rVV10", "program": "dft", "known_error": "In our tests on 74 crystals, 83 quadrupole couplings of various elements lay typically 10% from the measured ones, and within 25% four times in five, though small ones can be far off."}, "notes": ["The gradients are for atoms at rest. Vzz is the tensor's principal value of largest size. A coupling is the size of eQVzz/h, for the isotope's tabulated quadrupole moment Q (Stone, IAEA, INDC(NDS)-0833, 2021).", "We haven't compared a gradient at Fr with measurement, so the known error doesn't cover it.", "The values leave out spin–orbit coupling.", "The remaining notes are on the crystal's structure and ground state.", "Nearly all the compounds of Fr from which the hull is built are copies of like elements' compounds, so a missing competing phase is likelier than usual.", "The gap in r²SCAN+rVV10 is typically 20 to 30% too narrow, by our tests."], "caution": "Some of these results are doubtful; see the notes after them.", "values": {"sites": {"Fr": {"Vzz_1e21_V_per_m2": -2.92, "asymmetry": 0.0}, "As": {"Vzz_1e21_V_per_m2": -25.3, "asymmetry": 0.0, "isotope": "75As", "quadrupole_coupling_size_MHz": 190, "highest_NQR_line_MHz": 95.1}, "O": {"Vzz_1e21_V_per_m2": 10.2, "asymmetry": 0.9, "isotope": "17O", "quadrupole_coupling_size_MHz": 6.3, "highest_NQR_line_MHz": 1.69}, "Cl": {"Vzz_1e21_V_per_m2": 0.026, "asymmetry": 0.0, "Vzz_axis": "along c", "isotope": "35Cl", "quadrupole_coupling_size_MHz": 0.051, "highest_NQR_line_MHz": 0.025}}}, "structure": {"cell": {"a": 5.261, "c": 9.635}, "sites": [["Fr", "1a", 0, 0, 0], ["As", "4h", "1/3", "2/3", 0.3124], ["O", "6i", 0.5, 0, 0.2114], ["Cl", "1b", 0, 0, 0.5]], "relaxed_in": "r²SCAN+rVV10", "starting_structure": "a guess, made by putting other elements into another crystal's structure, with its cell estimated from like compounds, by learned potentials and a fit to DFT's volumes"}, "ground_state": {"method": "r²SCAN+rVV10", "program": "dft", "energy_above_hull_meV_per_atom": 0, "magnetic_order": "none"}, "notes_on_the_results": {"notes": ["By Löwdin's projections, Cl's p orbital along the axis of Vzz holds 1.90 electrons, and the two across it 1.88 each on average. These counts move charge from anions to cations, so they compare only between sites with like neighbours, and to about 0.03 electron. In our tests an imbalance of under 0.2 electron followed the gradient poorly.", "Where the asymmetry is near 1, Vzz's sign and axis say little."]}, "run_times": {"this_property": ["r²SCAN+rVV10 single point with electric field gradients (12 atoms, 196 k-points): 20 s on 4 vCPUs (Intel Xeon).", "r²SCAN+rVV10 single point (12 atoms, 196 k-points): 28 s on 4 vCPUs (Intel Xeon).", "Together these used 3.2 vCPU-minutes."]}}